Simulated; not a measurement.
{"formula": "EuCuP", "space_group": "P6_3/mmc", "property": "optical response and colour of a metal", "method": {"name": "r²SCAN", "program": "dft", "known_error": "In our tests on 21 metals, its reflectance near 633 nm missed the measured one by 4 percentage points in the median, but by 19 to 28 in copper, TiN and AuAl₂, and in an earlier test by 38 in VN."}, "notes": ["The spectrum is that of independent particles, without local fields or spin–orbit coupling. The free electrons' damping isn't calculated, but taken as 0.1 eV. The transitions between bands are smeared by 0.1 eV, and their lifetimes, which would smooth peaks and dips, are left out.", "A reflectance is a flat surface's at normal incidence, and the colour is that of its mirror reflection in daylight. They and ε are means over polarisations. The film is free-standing and has that mean ε, and the sunlight is AM1.5G. The sphere is far smaller than the wavelength, and a value for a range is a mean over photon energy.", "r²SCAN puts the filled d bands of Cu too high, so any transitions from them begin too low, in a true metal by some tenths of an eV. These are the figures of the magnetic order that is given, and can change much with that order. The plasma energy and colour can be far off if the moments are false. r²SCAN misplaces the f levels of Eu, so the transitions from or to them are unreliable.", "The lowest plasmon is taken as the first energy at which ε₁ rises through zero with an ε₂ under 2, or under 5 if that zero is sharp. The strongest peak of energy loss can lie far higher. Over 8 eV ε₁ often grazes zero, so the plasmon can be many eV wide, and another zero could have counted. Its energy hasn't been tested against measurement.", "The remaining notes are on the crystal's structure and ground state.", "r²SCAN puts Eu's filled 4f levels too high, which narrows the gap of a compound of divalent Eu or closes it, and its volume can be 5% too small.", "r²SCAN can choose the wrong magnetic order in a metal."], "structure": {"cell": {"a": 4.032, "c": 8.267}, "sites": [["Eu", "2a", 0, 0, 0], ["Cu", "2c", "1/3", "2/3", 0.25], ["P", "2d", "1/3", "2/3", 0.75]], "relaxed_in": "r²SCAN", "starting_structure": "a calculated one from the Materials Project"}, "values": {"unscreened_plasma_energy_of_free_electrons_eV": 1.81, "least_unscreened_plasma_energy_over_polarisations_eV": 1.2, "polarisation_of_plasmon_and_onset": "across c", "lowest_plasmon_eV": 14.69, "interband_onset_eV": null, "reflectance_percent": {"450 nm": 43, "550 nm": 40, "633 nm": 37, "650 nm": 37}, "permittivity_at_633_nm": {"ε1": 14, "ε2": 7.6}, "interband_ε2": {"0.5 eV": 27, "0.75 eV": 12, "1 eV": 7.5, "1.25 eV": 4.0, "1.5 eV": 2.0, "2 eV": 7.9, "3 eV": 11, "5 eV": 8.4}, "colour_CIELAB": {"L*": 69, "a*": -3, "b*": -3, "C*": 4}, "sunlight_absorbed_by_an_opaque_piece_percent": 64, "daylight_through_a_10_nm_film_percent": 34, "width_of_hyperbolic_range_eV": 0.0, "absorption_of_a_small_sphere_in_water_um2_per_um3": {"400 to 700 nm": 10, "700 to 1350 nm": 5.1}, "mean_interband_ε2_from_800_to_2500_nm": 9.0}, "ground_state": {"method": "r²SCAN", "program": "dft", "energy_above_hull_meV_per_atom": 0, "magnetic_order": "ferromagnetic"}, "notes_on_the_results": {"notes": ["The free electrons' plasma energy is 1.81 eV (2.1 across c and 1.2 along c). The plasmon is given for light polarised across c, where the crystal conducts best. That polarisation's ε₁ first rises through zero at 0.85 eV, but with an ε₂ of 9.1 that is too damped to count as a plasmon. The lowest zero that is sharp, or has little loss, is the plasmon at 14.69 eV.", "Up to 8 eV, the mean ε₂ of the transitions between bands has local peaks of 15 at 2.6 eV and 9.5 at 4.6 eV. For light polarised across c, the ε₂ of the transitions between bands is already over 1 at 0.3 eV, the lowest energy that is looked at, so no onset is given. A clear window, in which it stays under 1 just above the plasmon, is looked for only where the plasmon lies under 5 eV.", "At 633 nm, depending on the polarisation, it reflects 39% across c and 32% along c, a contrast of 7 points.", "Between 0.5 and 5 eV, a small sphere of it in water absorbs with its most prominent peak at 1.03 eV, where its cross-section for each volume is 9.1 μm² per μm³ and ε is 0.86 + 5.5i for the polarisation that absorbs most. By 5 eV that cross-section has risen further, to 52. The sphere's plasmon needs ε₁ near −3.5 and a small ε₂.", "From 0.3 eV, the lowest energy that is looked at, to 0.82 eV, ε₁ is negative for one polarisation and positive for another, and that is the widest of several such stretches. But to count as hyperbolic it has to be larger in size than ε₂ in both, and no such range is 0.05 eV wide. Within that stretch it comes nearest at 0.30 eV, where ε is −23 + 52i across c and 19 + 20i along c."]}, "run_times": {"this_property": ["r²SCAN single point with independent-particle optics (6 atoms, 864 k-points, 59 empty bands, spin-polarised): 65 min on 4 vCPUs (AMD EPYC)."]}}